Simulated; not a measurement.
{"formula": "Ra2Ca(BO3)2", "space_group": "C2/m", "property": "refractive index and optical absorption", "method": {"name": "r²SCAN by independent particles, moved to HSE06's gap, without excitons, local fields, phonons or spin–orbit coupling", "program": "dft", "known_error": "In our tests on 54 crystals with direct gaps over 1.2 eV, it missed the refractive index measured below the gap by 3% on average, while Abbe numbers were about a quarter too high, and absorption near the edge was often only half the measured."}, "notes": ["The remaining notes are on the crystal's structure and ground state.", "Nearly all the compounds of Ra from which the hull is built are copies of like elements' compounds, so a missing competing phase is likelier than usual.", "The gap in r²SCAN is typically 20 to 30% too narrow, by our tests."], "values": {"refractive_index_at_long_wavelengths": 1.79, "electronic_permittivity": 3.19, "refractive_index_at_589_nm": 1.81, "refractive_index_at_589_nm_by_polarisation": {"nearly perpendicular to the ab plane": 1.76, "along b": 1.82, "at 10° from a": 1.83}, "birefringence_at_long_wavelengths": 0.071, "birefringence_at_589_nm": 0.075, "abbe_number": 57, "onset_of_direct_absorption_at_1_per_μm_eV": 6.37, "onset_above_band_gap_eV": 0.56, "onset_of_direct_absorption_at_10_per_μm_eV": 7.3, "direct_absorption_at_589_nm_per_μm": 0, "efficiency_of_an_ideal_solar_cell_0.5_μm_thick_by_direct_absorption_percent": 0.0}, "structure": {"cell": {"a": 9.83, "b": 5.547, "c": 6.706, "beta": 119.14}, "sites": [["Ra", "4i", 0.2158, 0, 0.6815], ["Ca", "2a", 0, 0, 0], ["B", "4i", 0.4283, 0, 0.2401], ["O", "4i", 0.274, 0, 0.1908], ["O", "8j", -0.0047, 0.2838, 0.7415]], "relaxed_in": "r²SCAN", "starting_structure": "a guess, made by putting other elements into another crystal's structure, with its cell estimated from like compounds, by learned potentials and a fit to DFT's volumes"}, "ground_state": {"method": "r²SCAN", "program": "dft", "energy_above_hull_meV_per_atom": 0, "magnetic_order": "none"}, "notes_on_the_results": {"notes": ["Every transition is moved up by 0.95 eV, which makes the least direct gap 5.81 eV, as in HSE06. That is also its band gap.", "The transition across r²SCAN's least direct gap, at Γ, is forbidden or nearly so: its Kane energy 2|p|²/m is under 0.01 eV. The first transition at that point whose mean Kane energy is 1 eV or more lies 0.45 eV higher.", "Direct absorption that is under 1 per μm, but can still matter in a thick piece, begins at the least direct gap of 5.81 eV.", "Some polarisation reaches 1 per μm at 6.27 eV, and at 7.00 eV all of them do, a spread of 0.73 eV. The first polarisation lies along b and the last at 18° from c, 90° apart.", "Up to 13 eV, the mean ε₂, smoothed by 0.1 eV, has peaks of 4.4 at 9.0 eV and 3.3 at 11.1 eV.", "The onsets share the error of HSE06's gap. In our tests on crystals other than halides to which it gave 4 to 6 eV, HSE06 missed 14 measured band gaps by 0.4 eV on average, nearly always too narrow, and 28 edges of absorption by as much, either way."]}, "run_times": {"this_property": ["HSE06 single point with band energies (11 atoms, 36 k-points, bands at 3 k-points): 14 s on 16 vCPUs (AMD EPYC).", "r²SCAN single point with independent-particle optics, 2 runs (11 atoms, 100 k-points): 16 s (1 k-point for the optics, 37 empty bands) and 4.8 min (50 empty bands, k·p interpolation between the k-points) on 4 vCPUs (AMD EPYC).", "Together these used 24 vCPU-minutes."]}}